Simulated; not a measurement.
{"formula": "RuS2", "space_group": "Pa-3", "property": "the gap in a hybrid whose exact exchange follows the crystal's screening at every distance", "method": {"name": "a range-separated dielectric-dependent hybrid, starting from the crystal as relaxed in r²SCAN", "program": "dft", "run_in": "DD-RSH-CAM with spin–orbit coupling", "in_general": "DD-RSH-CAM (Chen et al., 2018, Phys. Rev. Materials 2, 073803) has full exact exchange at short range, and at long range a share 1/ε∞, by r²SCAN. Elements beyond Ni bring spin–orbit coupling, except beside some lanthanides. Zero-point motion is omitted. On 37 semiconductors without O or Cu, at measured cells, its mean error was 0.16 eV, and plain HSE06's 0.22. Many oxides' gaps are 0.5 to 1 eV too wide. The DFT code gives the permittivity, the screening and the levels. Our own scripts fit the range, and find the band edges, taking levels between the k-mesh's points from a like hybrid of shorter range.", "caveats": ["Where a band edge is made of d levels whose shell isn't full, DD-RSH-CAM's gap can be far too wide: by 1 to 3 eV in the monoxides from MnO to NiO (Liu et al., 2020, J. Phys.: Condens. Matter 32, 015502). In our tests it is 0.7 eV too wide in TiO₂, whose shell is empty, and in LiCoO₂, whose cobalt has no moment, it is 6.5 eV where HSE06 gives 4.2."]}, "notes": ["The DFT code calculated the crystal as relaxed in r²SCAN, with no atom moved, and made its orbitals self-consistent in the dielectric-dependent hybrid DD-RSH-CAM. Here its share of exact exchange falls from 100% at short range to 6.9% at long range, and the rest is PBE's. The share is half way down when two electrons are 0.33 Å apart.", "The share at long range is the inverse of the electronic permittivity, which by perturbation theory in r²SCAN is 14.5.", "Where a band edge is made of d levels whose shell isn't full, DD-RSH-CAM's gap can be far too wide: by 1 to 3 eV in the monoxides from MnO to NiO (Liu et al., 2020, J. Phys.: Condens. Matter 32, 015502). In our tests it is 0.7 eV too wide in TiO₂, whose shell is empty, and in LiCoO₂, whose cobalt has no moment, it is 6.5 eV where HSE06 gives 4.2."], "values": {"band_gap_by_DD-RSH-CAM_in_eV": 1.62, "excess_of_the_least_direct_gap_over_the_band_gap_by_DD-RSH-CAM_in_eV": 0.29, "electronic_permittivity_by_r²SCAN": 14.48, "inverse_range_of_the_screening_in_Å⁻¹": 1.46}, "structure": {"cell": {"a": 5.632}, "sites": [["Ru", "4a", 0, 0, 0], ["S", "8c", 0.3878, 0.3878, 0.3878]], "relaxed_in": "r²SCAN", "starting_structure": "a measured one from the Crystallography Open Database"}, "notes_on_the_results": {"notes": ["The inverse range, μ = 1.46 Å⁻¹, is fitted to the screening, as calculated at 738 wavevectors in the random-phase approximation on r²SCAN's bands.", "Band gap in DD-RSH-CAM, with spin–orbit coupling: 1.62 eV, indirect, from a point near k = (0.43, 0.41, 0) to Γ. The least direct gap is 1.91 eV, at Γ. Without the coupling the band gap is 1.64 eV. Here k is in the reciprocal axes of the conventional cell."]}, "run_times": {"this_calculation": ["r²SCAN DFPT permittivity and Born charges with their ground state (12 atoms, 128 k-points, 128-point k-mesh for the field's response in a reduced basis): 2.4 min on 16 vCPUs (Intel Xeon).", "RPA@r²SCAN dielectric matrix at one q-point with its ground state (12 atoms, 4 k-points, 745 empty bands, 150 eV screening cutoff): 10 s on 16 vCPUs (Intel Xeon).", "DD-RSH-CAM single point (12 atoms, 5×5×5 k-mesh): 35 s on 16 vCPUs (AMD EPYC).", "DD-RSH-CAM's screened stand-in single point with band energies (12 atoms, 5×5×5 k-mesh, bands at 5 k-points): 2.7 min on 16 vCPUs (Intel Xeon).", "r²SCAN+SOC single point with band energies (12 atoms, 5×5×5 k-mesh, with a search for the band edges over many further k-points): 89 s on 16 vCPUs (Intel Xeon).", "DD-RSH-CAM+SOC single point (12 atoms, 5×5×5 k-mesh): 3.5 min on 16 vCPUs (AMD EPYC).", "DD-RSH-CAM's screened stand-in+SOC single point with band energies (12 atoms, 5×5×5 k-mesh, bands at 2 k-points): 5.0 min on 32 vCPUs (Intel Xeon).", "Together these used 5.6 vCPU-hours."]}}